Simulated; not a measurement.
{"material": "amorphous DyGaO₃ on GaN", "family": "amorphous insulators on GaN and silicon carbide", "design": {"channel": "GaN", "host": "Dy", "guest": "Ga", "share": 0.5, "nitrogen": 0}, "what": "one periodic stack of amorphous DyGaO₃ and GaN(0001), with two interfaces", "formula": "Dy23Ga143H18N120O78", "method": "Quenched from the melt with the learned potential PET-MAD, and partly relaxed in r²SCAN (our DFT code) with the channel's inner planes held. The barriers use this stack's line-up, HSE06 edges for the channel, and dielectric-dependent PBE0 edges for the vibrating glass. The channel is two mirrored halves, whose backs are capped with hydrogen and face each other across a gap.", "check_against_measurements": {"summary": "Barriers for holes were compared with 18 photoemission values from three groups, mostly of simple oxides on GaN. A change of insulator within one group's values was 0.63 eV off, against 1.03 eV for predicting no change, but among the metal oxides alone it was hardly better than predicting no change. Barriers for electrons failed the same check (1.6 eV off, no better than no change), and oxynitrides, the interface's own dipole and the other properties are unchecked.", "properties": {"barrier for holes": {"bar": "missed, with an error in a change of 0.63 eV, where 0.5 was allowed and predicting no change gives 1.03", "least_change_taken_as_resolved": "0.65 eV"}}, "failed": {"barrier for electrons": "an error in a change of 1.63 eV, against a bar of 0.50 and 1.60 for predicting no change"}}, "known_limit": "Against 12 measured cases on GaN and SiC, ten of this method's conduction edges were within about 0.8 eV, as often high as low. MgO's was about 3 eV too low, and that of an oxide of Al and Ti 1.5 eV too high. So a change in the barrier for electrons between insulators was no better than predicting none. Where our DFT code holds a lanthanide's 4f shell in the core, it uses pslibrary's PAW files with an added f projector. That projector was set by agreement with VASP, so a repeat in VASP isn't wholly independent.", "caveats": ["The learned potential treated Dy as Y. DFT has Dy with its 4f shell in the core, so the edges leave out any 4f levels.", "By our own rule, a cell is partly crystallised if its cations' strongest Bragg peak is over half a perfect crystal's. Glassy ones have 0.15 to 0.4 of it, and some lie between.", "The hybrid's gaps of these glasses can miss those of real films by about 2 eV either way. Silica's is 9.9 eV against a measured 8.9 (Afanas'ev and Stesmans, 2000), and MgO's barriers on GaN are 2.3 eV for holes and 0.1 for electrons, against a measured 1.2 and 2.8 (Supardan and colleagues, 2019)."], "against_photoemission": "This very pair wasn't compared. In the check's Ga₂O₃ on GaN, the insulator's conduction edge over the channel's valence edge is 0.38 eV below one group's measured value, and the barrier for holes is within 0.1 eV of one group's measured value. This design may miss by another amount.", "quench_ps": 13.8, "partly_crystallised": false, "strongest_bragg_peak_of_the_cations": 0.236, "barriers_ev": {"electrons": 0.779, "holes": 1.388}, "r2scan_gap_at_one_k_point_ev": 2.373, "largest_force_left_ev_angstrom": 0.072, "structure_from_learned_potential": {"lattice_angstrom": [[9.567, 5.524, 0.0], [-9.567, 5.524, 0.0], [0.0, 0.0, 46.646]], "sites_fractional": [["Ga", 0.9973, 0.5022, 0.5998], ["Ga", 0.1633, 0.8345, 0.603], ["Ga", 0.9996, 0.9985, 0.6005], ["Ga", 0.1678, 0.3343, 0.599], ["Ga", 0.3304, 0.671, 0.6002], ["Ga", 0.3302, 0.1658, 0.6015], ["Ga", 0.5019, 0.4998, 0.5988], ["Ga", 0.667, 0.8343, 0.6041], ["Ga", 0.5006, 0.0011, 0.6048], ["Ga", 0.6673, 0.3315, 0.6009], ["Ga", 0.8327, 0.6657, 0.6026], ["Ga", 0.8364, 0.1682, 0.6024], ["N", 0.1637, 0.6691, 0.5878], ["N", 0.3336, 0.9987, 0.5889], ["N", 0.1657, 0.1671, 0.5871], ["N", 0.3338, 0.5037, 0.587], ["N", 0.5016, 0.8361, 0.5891], ["N", 0.4993, 0.3303, 0.5876], ["N", 0.6691, 0.6706, 0.5882], ["N", 0.8317, 0.9998, 0.5886], ["N", 0.6675, 0.1638, 0.5887], ["N", 0.8306, 0.4999, 0.5872], ["N", 0.9973, 0.8305, 0.5876], ["N", 1.0, 0.3353, 0.5875], ["Ga", 0.1663, 0.6675, 0.5457], ["Ga", 0.3337, 0.9992, 0.5467], ["Ga", 0.1667, 0.1664, 0.5454], ["Ga", 0.3335, 0.5009, 0.5453], ["Ga", 0.5012, 0.8346, 0.5466], ["Ga", 0.4998, 0.3322, 0.5456], ["Ga", 0.6681, 0.6684, 0.5462], ["Ga", 0.8327, 0.9997, 0.5464], ["Ga", 0.6664, 0.1654, 0.5465], ["Ga", 0.8326, 0.5003, 0.5456], ["Ga", 0.9998, 0.8324, 0.546], ["Ga", 0.9993, 0.3331, 0.5456], ["N", 0.0, 0.5, 0.5321], ["N", 0.1667, 0.8333, 0.5321], ["N", 0.0, 0.0, 0.5321], ["N", 0.1667, 0.3333, 0.5321], ["N", 0.3333, 0.6667, 0.5321], ["N", 0.3333, 0.1667, 0.5321], ["N", 0.5, 0.5, 0.5321], ["N", 0.6667, 0.8333, 0.5321], ["N", 0.5, 0.0, 0.5321], ["N", 0.6667, 0.3333, 0.5321], ["N", 0.8333, 0.6667, 0.5321], ["N", 0.8333, 0.1667, 0.5321], ["Ga", 0.0, 0.5, 0.4901], ["Ga", 0.1667, 0.8333, 0.4901], ["Ga", 0.0, 0.0, 0.4901], ["Ga", 0.1667, 0.3333, 0.4901], ["Ga", 0.3333, 0.6667, 0.4901], ["Ga", 0.3333, 0.1667, 0.4901], ["Ga", 0.5, 0.5, 0.4901], ["Ga", 0.6667, 0.8333, 0.4901], ["Ga", 0.5, 0.0, 0.4901], ["Ga", 0.6667, 0.3333, 0.4901], ["Ga", 0.8333, 0.6667, 0.4901], ["Ga", 0.8333, 0.1667, 0.4901], ["N", 0.1667, 0.6667, 0.4764], ["N", 0.3333, 1.0, 0.4764], ["N", 0.1667, 0.1667, 0.4764], ["N", 0.3333, 0.5, 0.4764], ["N", 0.5, 0.8333, 0.4764], ["N", 0.5, 0.3333, 0.4764], ["N", 0.6667, 0.6667, 0.4764], ["N", 0.8333, 1.0, 0.4764], ["N", 0.6667, 0.1667, 0.4764], ["N", 0.8333, 0.5, 0.4764], ["N", 0.0, 0.8333, 0.4764], ["N", 1.0, 0.3333, 0.4764], ["Ga", 0.1667, 0.6667, 0.4345], ["Ga", 0.3333, 1.0, 0.4345], ["Ga", 0.1667, 0.1667, 0.4345], ["Ga", 0.3333, 0.5, 0.4345], ["Ga", 0.5, 0.8333, 0.4345], ["Ga", 0.5, 0.3333, 0.4345], ["Ga", 0.6667, 0.6667, 0.4345], ["Ga", 0.8333, 1.0, 0.4345], ["Ga", 0.6667, 0.1667, 0.4345], ["Ga", 0.8333, 0.5, 0.4345], ["Ga", 0.0, 0.8333, 0.4345], ["Ga", 1.0, 0.3333, 0.4345], ["N", 0.0, 0.5, 0.4207], ["N", 0.1667, 0.8333, 0.4207], ["N", 0.0, 0.0, 0.4207], ["N", 0.1667, 0.3333, 0.4207], ["N", 0.3333, 0.6667, 0.4207], ["N", 0.3333, 0.1667, 0.4207], ["N", 0.5, 0.5, 0.4207], ["N", 0.6667, 0.8333, 0.4207], ["N", 0.5, 0.0, 0.4207], ["N", 0.6667, 0.3333, 0.4207], ["N", 0.8333, 0.6667, 0.4207], ["N", 0.8333, 0.1667, 0.4207], ["Ga", 0.0, 0.5, 0.3788], ["Ga", 0.1667, 0.8333, 0.3788], ["Ga", 0.0, 0.0, 0.3788], ["Ga", 0.1667, 0.3333, 0.3788], ["Ga", 0.3333, 0.6667, 0.3788], ["Ga", 0.3333, 0.1667, 0.3788], ["Ga", 0.5, 0.5, 0.3788], ["Ga", 0.6667, 0.8333, 0.3788], ["Ga", 0.5, 0.0, 0.3788], ["Ga", 0.6667, 0.3333, 0.3788], ["Ga", 0.8333, 0.6667, 0.3788], ["Ga", 0.8333, 0.1667, 0.3788], ["N", 0.1667, 0.6667, 0.3651], ["N", 0.3333, 1.0, 0.3651], ["N", 0.1667, 0.1667, 0.3651], ["N", 0.3333, 0.5, 0.3651], ["N", 0.5, 0.8333, 0.3651], ["N", 0.5, 0.3333, 0.3651], ["N", 0.6667, 0.6667, 0.3651], ["N", 0.8333, 1.0, 0.3651], ["N", 0.6667, 0.1667, 0.3651], ["N", 0.8333, 0.5, 0.3651], ["N", 0.0, 0.8333, 0.3651], ["N", 1.0, 0.3333, 0.3651], ["H", 0.3333, 1.0, 0.3432], ["H", 0.1667, 0.1667, 0.3432], ["H", 0.3333, 0.5, 0.3432], ["H", 0.5, 0.8333, 0.3432], ["H", 0.6667, 0.6667, 0.3432], ["H", 0.6667, 0.1667, 0.3432], ["H", 0.8333, 0.5, 0.3432], ["H", 0.0, 0.8333, 0.3432], ["H", 1.0, 0.3333, 0.3432], ["Ga", 0.9991, 0.499, 0.0003], ["Ga", 0.168, 0.8393, 0.0006], ["Ga", 0.0004, 0.0011, 1.0], ["Ga", 0.1671, 0.3371, 0.9977], ["Ga", 0.3367, 0.6681, 0.0011], ["Ga", 0.3329, 0.167, 0.0014], ["Ga", 0.4959, 0.498, 0.9988], ["Ga", 0.6695, 0.8336, 0.0008], ["Ga", 0.5049, 0.9985, 0.9986], ["Ga", 0.6653, 0.3301, 0.9998], ["Ga", 0.8321, 0.6649, 0.0002], ["Ga", 0.8353, 0.1688, 0.9987], ["N", 0.1671, 0.6696, 0.0129], ["N", 0.3387, 0.001, 0.0136], ["N", 0.1645, 0.169, 0.0132], ["N", 0.3311, 0.4995, 0.014], ["N", 0.5033, 0.8335, 0.0142], ["N", 0.5006, 0.3337, 0.0138], ["N", 0.6647, 0.6641, 0.0135], ["N", 0.8352, 0.0022, 0.0133], ["N", 0.6679, 0.1655, 0.0135], ["N", 0.8322, 0.4989, 0.0135], ["N", 0.9989, 0.8338, 0.014], ["N", 0.0009, 0.3339, 0.0136], ["Ga", 0.1667, 0.667, 0.0553], ["Ga", 0.3348, 0.0001, 0.0555], ["Ga", 0.1661, 0.1676, 0.0553], ["Ga", 0.3329, 0.4993, 0.0554], ["Ga", 0.5006, 0.8338, 0.0557], ["Ga", 0.5006, 0.3339, 0.0555], ["Ga", 0.6659, 0.6658, 0.0554], ["Ga", 0.8338, 0.0008, 0.0554], ["Ga", 0.6669, 0.1664, 0.0552], ["Ga", 0.833, 0.4996, 0.0555], ["Ga", 0.9998, 0.8334, 0.0557], ["Ga", 0.0004, 0.3331, 0.0552], ["N", 0.0, 0.5, 0.0694], ["N", 0.1667, 0.8333, 0.0694], ["N", 0.0, 0.0, 0.0694], ["N", 0.1667, 0.3333, 0.0694], ["N", 0.3333, 0.6667, 0.0694], ["N", 0.3333, 0.1667, 0.0694], ["N", 0.5, 0.5, 0.0694], ["N", 0.6667, 0.8333, 0.0694], ["N", 0.5, 0.0, 0.0694], ["N", 0.6667, 0.3333, 0.0694], ["N", 0.8333, 0.6667, 0.0694], ["N", 0.8333, 0.1667, 0.0694], ["Ga", 0.0, 0.5, 0.1114], ["Ga", 0.1667, 0.8333, 0.1114], ["Ga", 0.0, 0.0, 0.1114], ["Ga", 0.1667, 0.3333, 0.1114], ["Ga", 0.3333, 0.6667, 0.1114], ["Ga", 0.3333, 0.1667, 0.1114], ["Ga", 0.5, 0.5, 0.1114], ["Ga", 0.6667, 0.8333, 0.1114], ["Ga", 0.5, 0.0, 0.1114], ["Ga", 0.6667, 0.3333, 0.1114], ["Ga", 0.8333, 0.6667, 0.1114], ["Ga", 0.8333, 0.1667, 0.1114], ["N", 0.1667, 0.6667, 0.1251], ["N", 0.3333, 1.0, 0.1251], ["N", 0.1667, 0.1667, 0.1251], ["N", 0.3333, 0.5, 0.1251], ["N", 0.5, 0.8333, 0.1251], ["N", 0.5, 0.3333, 0.1251], ["N", 0.6667, 0.6667, 0.1251], ["N", 0.8333, 1.0, 0.1251], ["N", 0.6667, 0.1667, 0.1251], ["N", 0.8333, 0.5, 0.1251], ["N", 0.0, 0.8333, 0.1251], ["N", 1.0, 0.3333, 0.1251], ["Ga", 0.1667, 0.6667, 0.167], ["Ga", 0.3333, 1.0, 0.167], ["Ga", 0.1667, 0.1667, 0.167], ["Ga", 0.3333, 0.5, 0.167], ["Ga", 0.5, 0.8333, 0.167], ["Ga", 0.5, 0.3333, 0.167], ["Ga", 0.6667, 0.6667, 0.167], ["Ga", 0.8333, 1.0, 0.167], ["Ga", 0.6667, 0.1667, 0.167], ["Ga", 0.8333, 0.5, 0.167], ["Ga", 0.0, 0.8333, 0.167], ["Ga", 1.0, 0.3333, 0.167], ["N", 0.0, 0.5, 0.1808], ["N", 0.1667, 0.8333, 0.1808], ["N", 0.0, 0.0, 0.1808], ["N", 0.1667, 0.3333, 0.1808], ["N", 0.3333, 0.6667, 0.1808], ["N", 0.3333, 0.1667, 0.1808], ["N", 0.5, 0.5, 0.1808], ["N", 0.6667, 0.8333, 0.1808], ["N", 0.5, 0.0, 0.1808], ["N", 0.6667, 0.3333, 0.1808], ["N", 0.8333, 0.6667, 0.1808], ["N", 0.8333, 0.1667, 0.1808], ["Ga", 0.0, 0.5, 0.2227], ["Ga", 0.1667, 0.8333, 0.2227], ["Ga", 0.0, 0.0, 0.2227], ["Ga", 0.1667, 0.3333, 0.2227], ["Ga", 0.3333, 0.6667, 0.2227], ["Ga", 0.3333, 0.1667, 0.2227], ["Ga", 0.5, 0.5, 0.2227], ["Ga", 0.6667, 0.8333, 0.2227], ["Ga", 0.5, 0.0, 0.2227], ["Ga", 0.6667, 0.3333, 0.2227], ["Ga", 0.8333, 0.6667, 0.2227], ["Ga", 0.8333, 0.1667, 0.2227], ["N", 0.1667, 0.6667, 0.2364], ["N", 0.3333, 1.0, 0.2364], ["N", 0.1667, 0.1667, 0.2364], ["N", 0.3333, 0.5, 0.2364], ["N", 0.5, 0.8333, 0.2364], ["N", 0.5, 0.3333, 0.2364], ["N", 0.6667, 0.6667, 0.2364], ["N", 0.8333, 1.0, 0.2364], ["N", 0.6667, 0.1667, 0.2364], ["N", 0.8333, 0.5, 0.2364], ["N", 0.0, 0.8333, 0.2364], ["N", 1.0, 0.3333, 0.2364], ["H", 0.3333, 1.0, 0.2583], ["H", 0.1667, 0.1667, 0.2583], ["H", 0.3333, 0.5, 0.2583], ["H", 0.5, 0.8333, 0.2583], ["H", 0.6667, 0.6667, 0.2583], ["H", 0.6667, 0.1667, 0.2583], ["H", 0.8333, 0.5, 0.2583], ["H", 0.0, 0.8333, 0.2583], ["H", 1.0, 0.3333, 0.2583], ["Ga", 0.4708, 0.9924, 0.8978], ["Ga", 0.2288, 0.0016, 0.8707], ["O", 0.7753, 0.6586, 0.7429], ["O", 0.9786, 0.5265, 0.8497], ["Dy", 0.7881, 0.9739, 0.88], ["Ga", 0.2559, 0.7947, 0.7984], ["O", 0.654, 0.4531, 0.6889], ["O", 0.7469, 0.8349, 0.6997], ["O", 0.4858, 0.673, 0.918], ["O", 0.8591, 0.4476, 0.7468], ["O", 0.2093, 0.4555, 0.8412], ["Dy", 0.8836, 0.2948, 0.8508], ["O", 0.8309, 0.214, 0.7047], ["Dy", 0.8176, 0.492, 0.9313], ["Dy", 0.1812, 0.656, 0.8684], ["O", 0.5273, 0.1643, 0.7162], ["O", 0.6741, 0.3221, 0.6406], ["O", 0.4595, 0.4713, 0.9607], ["Ga", 0.8277, 0.5399, 0.8365], ["O", 0.0981, 0.8149, 0.7283], ["Ga", 0.7963, 0.8359, 0.7372], ["O", 0.1612, 0.5003, 0.9121], ["O", 0.0693, 0.1837, 0.7962], ["O", 0.3541, 0.6834, 0.9613], ["O", 0.5889, 0.3882, 0.7515], ["Dy", 0.5742, 0.5649, 0.7743], ["O", 0.6355, 0.985, 0.9095], ["Ga", 0.3348, 0.508, 0.9366], ["Dy", 0.1213, 0.6803, 0.6764], ["Dy", 0.4921, 0.2523, 0.8466], ["Dy", 0.1217, 0.4128, 0.7903], ["O", 0.0069, 0.9912, 0.6394], ["O", 0.4121, 0.8674, 0.7726], ["O", 0.7892, 0.6472, 0.8601], ["O", 0.4908, 0.5021, 0.6378], ["O", 0.6897, 0.8382, 0.9605], ["O", 0.9974, 0.9818, 0.959], ["Dy", 0.4884, 0.1779, 0.6679], ["Ga", 0.4313, 0.2588, 0.7316], ["Dy", 0.5458, 0.8465, 0.8267], ["O", 0.2931, 0.998, 0.6874], ["O", 0.6944, 0.8601, 0.7677], ["O", 0.2435, 0.144, 0.8464], ["Dy", 0.3331, 0.9277, 0.7286], ["Ga", 0.1678, 0.0099, 0.9437], ["Dy", 0.2901, 0.4884, 0.7185], ["O", 0.793, 0.5594, 0.7983], ["O", 0.6078, 0.7914, 0.8641], ["O", 0.4484, 0.4279, 0.8528], ["O", 0.7123, 0.3402, 0.838], ["Ga", 0.7459, 0.4908, 0.7241], ["O", 0.4615, 0.6343, 0.7459], ["O", 0.8806, 0.1847, 0.6422], ["O", 0.6435, 0.4686, 0.9076], ["Ga", 0.3417, 0.5156, 0.6508], ["Ga", 0.8035, 0.4772, 0.6604], ["O", 0.9641, 0.9673, 0.7517], ["O", 0.3206, 0.8188, 0.903], ["Dy", 0.1807, 0.6925, 0.9375], ["O", 0.5428, 0.9891, 0.9599], ["O", 0.1708, 0.8586, 0.9606], ["O", 0.3184, 0.6682, 0.6405], ["O", 0.9743, 0.1852, 0.8751], ["Ga", 0.9576, 0.3927, 0.7199], ["Ga", 0.5364, 0.83, 0.9402], ["O", 0.9109, 0.5275, 0.6946], ["Dy", 0.6505, 0.6408, 0.6707], ["Ga", 0.6727, 0.1271, 0.7266], ["Ga", 0.3779, 0.4887, 0.8244], ["Dy", 0.703, 0.3161, 0.7867], ["O", 0.1621, 0.3637, 0.958], ["O", 0.2084, 0.0688, 0.9061], ["O", 0.0654, 0.0326, 0.6915], ["O", 0.507, 0.0064, 0.645], ["O", 0.6597, 0.3171, 0.9602], ["O", 0.1011, 0.4485, 0.6881], ["Ga", 0.8363, 0.8234, 0.9451], ["Ga", 0.1038, 0.99, 0.7268], ["O", 0.3412, 0.3981, 0.7892], ["Ga", 0.1639, 0.0009, 0.6603], ["O", 0.098, 0.8251, 0.8622], ["O", 0.9996, 0.5046, 0.9604], ["O", 0.4416, 0.6097, 0.683], ["O", 0.6733, 0.8392, 0.6448], ["Dy", 0.2011, 0.2906, 0.8739], ["O", 0.3165, 0.1547, 0.6409], ["O", 0.849, 0.1912, 0.9593], ["O", 0.5562, 0.9348, 0.7186], ["O", 0.4725, 0.2188, 0.8022], ["O", 0.8302, 0.6676, 0.9604], ["O", 0.5195, 0.6547, 0.8105], ["O", 0.4134, 0.0394, 0.8641], ["O", 0.813, 0.6346, 0.6424], ["Dy", 0.5744, 0.5943, 0.8854], ["O", 0.125, 0.6218, 0.7843], ["O", 0.3567, 0.3417, 0.7114], ["O", 0.3105, 0.1551, 0.9626], ["O", 0.0925, 0.3966, 0.7441], ["O", 0.3526, 0.3942, 0.9075], ["O", 0.1605, 0.89, 0.7921], ["Dy", 0.4842, 0.831, 0.6731], ["O", 0.8505, 0.8319, 0.9052], ["Ga", 0.0055, 0.3565, 0.9379], ["Dy", 0.8525, 0.0869, 0.789], ["Dy", 0.8762, 0.0157, 0.6705], ["Ga", 0.9385, 0.7457, 0.8844], ["O", 0.1444, 0.8317, 0.6425], ["Dy", 0.9847, 0.6938, 0.7687], ["Ga", 0.0168, 0.3561, 0.6549], ["O", 0.3237, 0.7744, 0.8328], ["O", 0.9022, 0.3046, 0.8039], ["O", 0.0027, 0.6576, 0.9082], ["O", 0.2768, 0.099, 0.747], ["O", 0.7052, 0.1384, 0.7647], ["O", 0.9804, 0.4942, 0.6405], ["Dy", 0.235, 0.13, 0.7952], ["Dy", 0.4656, 0.306, 0.9324], ["O", 0.5389, 0.1608, 0.9153], ["Ga", 0.5229, 0.8189, 0.7517], ["Ga", 0.6866, 0.1649, 0.938], ["O", 0.2995, 0.7424, 0.7023], ["O", 0.8462, 0.314, 0.9139], ["O", 0.1767, 0.3617, 0.6393], ["O", 0.7521, 0.0442, 0.8333]]}, "structure_after_r2scan": {"lattice_angstrom": [[9.567, 5.524, 0.0], [-9.567, 5.524, 0.0], [0.0, 0.0, 46.646]], "sites_fractional": [["Ga", 0.9966, 0.503, 0.6005], ["Ga", 0.1617, 0.836, 0.6032], ["Ga", 0.9975, 0.9998, 0.6012], ["Ga", 0.1657, 0.3348, 0.5991], ["Ga", 0.3309, 0.6723, 0.5992], ["Ga", 0.3295, 0.1671, 0.6017], ["Ga", 0.5012, 0.5003, 0.5986], ["Ga", 0.6651, 0.8344, 0.6048], ["Ga", 0.499, 0.003, 0.6053], ["Ga", 0.6657, 0.3312, 0.6009], ["Ga", 0.8303, 0.6663, 0.6024], ["Ga", 0.8348, 0.1686, 0.6031], ["N", 0.1623, 0.6703, 0.5879], ["N", 0.3323, 0.0001, 0.589], ["N", 0.1647, 0.1679, 0.5873], ["N", 0.3326, 0.5032, 0.5867], ["N", 0.502, 0.8388, 0.589], ["N", 0.4985, 0.3308, 0.5874], ["N", 0.6673, 0.6716, 0.588], ["N", 0.8298, 0.0003, 0.5889], ["N", 0.6667, 0.1643, 0.5888], ["N", 0.8299, 0.5004, 0.5874], ["N", 0.9955, 0.8321, 0.5878], ["N", 0.9982, 0.3358, 0.5876], ["Ga", 0.1657, 0.6677, 0.5458], ["Ga", 0.3337, 0.9995, 0.5468], ["Ga", 0.1666, 0.1664, 0.5456], ["Ga", 0.3332, 0.5005, 0.5451], ["Ga", 0.5019, 0.8356, 0.5467], ["Ga", 0.4997, 0.3322, 0.5457], ["Ga", 0.668, 0.6689, 0.5462], ["Ga", 0.8323, 0.9997, 0.5467], ["Ga", 0.6664, 0.1654, 0.5467], ["Ga", 0.8326, 0.5004, 0.5458], ["Ga", 0.9994, 0.8328, 0.5462], ["Ga", 0.999, 0.3332, 0.5457], ["N", 0.0, 0.5, 0.5321], ["N", 0.1667, 0.8333, 0.5321], ["N", 0.0, 0.0, 0.5321], ["N", 0.1667, 0.3333, 0.5321], ["N", 0.3333, 0.6667, 0.5321], ["N", 0.3333, 0.1667, 0.5321], ["N", 0.5, 0.5, 0.5321], ["N", 0.6667, 0.8333, 0.5321], ["N", 0.5, 0.0, 0.5321], ["N", 0.6667, 0.3333, 0.5321], ["N", 0.8333, 0.6667, 0.5321], ["N", 0.8333, 0.1667, 0.5321], ["Ga", 0.0, 0.5, 0.4901], ["Ga", 0.1667, 0.8333, 0.4901], ["Ga", 0.0, 0.0, 0.4901], ["Ga", 0.1667, 0.3333, 0.4901], ["Ga", 0.3333, 0.6667, 0.4901], ["Ga", 0.3333, 0.1667, 0.4901], ["Ga", 0.5, 0.5, 0.4901], ["Ga", 0.6667, 0.8333, 0.4901], ["Ga", 0.5, 0.0, 0.4901], ["Ga", 0.6667, 0.3333, 0.4901], ["Ga", 0.8333, 0.6667, 0.4901], ["Ga", 0.8333, 0.1667, 0.4901], ["N", 0.1667, 0.6667, 0.4764], ["N", 0.3333, 1.0, 0.4764], ["N", 0.1667, 0.1667, 0.4764], ["N", 0.3333, 0.5, 0.4764], ["N", 0.5, 0.8333, 0.4764], ["N", 0.5, 0.3333, 0.4764], ["N", 0.6667, 0.6667, 0.4764], ["N", 0.8333, 1.0, 0.4764], ["N", 0.6667, 0.1667, 0.4764], ["N", 0.8333, 0.5, 0.4764], ["N", 0.0, 0.8333, 0.4764], ["N", 1.0, 0.3333, 0.4764], ["Ga", 0.1667, 0.6667, 0.4345], ["Ga", 0.3333, 1.0, 0.4345], ["Ga", 0.1667, 0.1667, 0.4345], ["Ga", 0.3333, 0.5, 0.4345], ["Ga", 0.5, 0.8333, 0.4345], ["Ga", 0.5, 0.3333, 0.4345], ["Ga", 0.6667, 0.6667, 0.4345], ["Ga", 0.8333, 1.0, 0.4345], ["Ga", 0.6667, 0.1667, 0.4345], ["Ga", 0.8333, 0.5, 0.4345], ["Ga", 0.0, 0.8333, 0.4345], ["Ga", 1.0, 0.3333, 0.4345], ["N", 0.0, 0.5, 0.4207], ["N", 0.1667, 0.8333, 0.4207], ["N", 0.0, 0.0, 0.4207], ["N", 0.1667, 0.3333, 0.4207], ["N", 0.3333, 0.6667, 0.4207], ["N", 0.3333, 0.1667, 0.4207], ["N", 0.5, 0.5, 0.4207], ["N", 0.6667, 0.8333, 0.4207], ["N", 0.5, 0.0, 0.4207], ["N", 0.6667, 0.3333, 0.4207], ["N", 0.8333, 0.6667, 0.4207], ["N", 0.8333, 0.1667, 0.4207], ["Ga", 0.0, 0.5, 0.3788], ["Ga", 0.1667, 0.8333, 0.3788], ["Ga", 0.0, 0.0, 0.3788], ["Ga", 0.1667, 0.3333, 0.3788], ["Ga", 0.3333, 0.6667, 0.3788], ["Ga", 0.3333, 0.1667, 0.3788], ["Ga", 0.5, 0.5, 0.3788], ["Ga", 0.6667, 0.8333, 0.3788], ["Ga", 0.5, 0.0, 0.3788], ["Ga", 0.6667, 0.3333, 0.3788], ["Ga", 0.8333, 0.6667, 0.3788], ["Ga", 0.8333, 0.1667, 0.3788], ["N", 0.1667, 0.6667, 0.3651], ["N", 0.3333, 1.0, 0.3651], ["N", 0.1667, 0.1667, 0.3651], ["N", 0.3333, 0.5, 0.3651], ["N", 0.5, 0.8333, 0.3651], ["N", 0.5, 0.3333, 0.3651], ["N", 0.6667, 0.6667, 0.3651], ["N", 0.8333, 1.0, 0.3651], ["N", 0.6667, 0.1667, 0.3651], ["N", 0.8333, 0.5, 0.3651], ["N", 0.0, 0.8333, 0.3651], ["N", 1.0, 0.3333, 0.3651], ["H", 0.3333, 1.0, 0.3432], ["H", 0.1667, 0.1667, 0.3432], ["H", 0.3333, 0.5, 0.3432], ["H", 0.5, 0.8333, 0.3432], ["H", 0.6667, 0.6667, 0.3432], ["H", 0.6667, 0.1667, 0.3432], ["H", 0.8333, 0.5, 0.3432], ["H", 0.0, 0.8333, 0.3432], ["H", 1.0, 0.3333, 0.3432], ["Ga", 0.0006, 0.4972, 0.0007], ["Ga", 0.1689, 0.8378, 0.0006], ["Ga", 0.0017, 0.9996, 0.9995], ["Ga", 0.1684, 0.3356, 0.9979], ["Ga", 0.3392, 0.6671, 0.001], ["Ga", 0.3338, 0.1649, 0.0011], ["Ga", 0.4963, 0.4958, 0.9985], ["Ga", 0.6712, 0.8318, 0.0005], ["Ga", 0.507, 0.9968, 0.9984], ["Ga", 0.6661, 0.328, 1.0], ["Ga", 0.8337, 0.6633, 0.0003], ["Ga", 0.8369, 0.1673, 0.9994], ["N", 0.1692, 0.6686, 0.0128], ["N", 0.3402, 0.9994, 0.0134], ["N", 0.1657, 0.1673, 0.013], ["N", 0.3325, 0.4983, 0.0139], ["N", 0.5055, 0.8325, 0.0141], ["N", 0.5012, 0.3319, 0.0136], ["N", 0.6656, 0.6621, 0.0133], ["N", 0.8367, 0.0001, 0.0132], ["N", 0.669, 0.1638, 0.0137], ["N", 0.8333, 0.4972, 0.0135], ["N", 0.0002, 0.833, 0.0139], ["N", 0.0027, 0.3328, 0.0139], ["Ga", 0.1671, 0.667, 0.0553], ["Ga", 0.3351, 0.0001, 0.0554], ["Ga", 0.1661, 0.1673, 0.0552], ["Ga", 0.333, 0.4991, 0.0554], ["Ga", 0.501, 0.8338, 0.0557], ["Ga", 0.5005, 0.3337, 0.0553], ["Ga", 0.6659, 0.6655, 0.0553], ["Ga", 0.834, 0.0004, 0.0553], ["Ga", 0.6668, 0.1661, 0.0553], ["Ga", 0.833, 0.4995, 0.0555], ["Ga", 0.9998, 0.8335, 0.0557], ["Ga", 0.0007, 0.333, 0.0554], ["N", 0.0, 0.5, 0.0694], ["N", 0.1667, 0.8333, 0.0694], ["N", 0.0, 0.0, 0.0694], ["N", 0.1667, 0.3333, 0.0694], ["N", 0.3333, 0.6667, 0.0694], ["N", 0.3333, 0.1667, 0.0694], ["N", 0.5, 0.5, 0.0694], ["N", 0.6667, 0.8333, 0.0694], ["N", 0.5, 0.0, 0.0694], ["N", 0.6667, 0.3333, 0.0694], ["N", 0.8333, 0.6667, 0.0694], ["N", 0.8333, 0.1667, 0.0694], ["Ga", 0.0, 0.5, 0.1114], ["Ga", 0.1667, 0.8333, 0.1114], ["Ga", 0.0, 0.0, 0.1114], ["Ga", 0.1667, 0.3333, 0.1114], ["Ga", 0.3333, 0.6667, 0.1114], ["Ga", 0.3333, 0.1667, 0.1114], ["Ga", 0.5, 0.5, 0.1114], ["Ga", 0.6667, 0.8333, 0.1114], ["Ga", 0.5, 0.0, 0.1114], ["Ga", 0.6667, 0.3333, 0.1114], ["Ga", 0.8333, 0.6667, 0.1114], ["Ga", 0.8333, 0.1667, 0.1114], ["N", 0.1667, 0.6667, 0.1251], ["N", 0.3333, 1.0, 0.1251], ["N", 0.1667, 0.1667, 0.1251], ["N", 0.3333, 0.5, 0.1251], ["N", 0.5, 0.8333, 0.1251], ["N", 0.5, 0.3333, 0.1251], ["N", 0.6667, 0.6667, 0.1251], ["N", 0.8333, 1.0, 0.1251], ["N", 0.6667, 0.1667, 0.1251], ["N", 0.8333, 0.5, 0.1251], ["N", 0.0, 0.8333, 0.1251], ["N", 1.0, 0.3333, 0.1251], ["Ga", 0.1667, 0.6667, 0.167], ["Ga", 0.3333, 1.0, 0.167], ["Ga", 0.1667, 0.1667, 0.167], ["Ga", 0.3333, 0.5, 0.167], ["Ga", 0.5, 0.8333, 0.167], ["Ga", 0.5, 0.3333, 0.167], ["Ga", 0.6667, 0.6667, 0.167], ["Ga", 0.8333, 1.0, 0.167], ["Ga", 0.6667, 0.1667, 0.167], ["Ga", 0.8333, 0.5, 0.167], ["Ga", 0.0, 0.8333, 0.167], ["Ga", 1.0, 0.3333, 0.167], ["N", 0.0, 0.5, 0.1808], ["N", 0.1667, 0.8333, 0.1808], ["N", 0.0, 0.0, 0.1808], ["N", 0.1667, 0.3333, 0.1808], ["N", 0.3333, 0.6667, 0.1808], ["N", 0.3333, 0.1667, 0.1808], ["N", 0.5, 0.5, 0.1808], ["N", 0.6667, 0.8333, 0.1808], ["N", 0.5, 0.0, 0.1808], ["N", 0.6667, 0.3333, 0.1808], ["N", 0.8333, 0.6667, 0.1808], ["N", 0.8333, 0.1667, 0.1808], ["Ga", 0.0, 0.5, 0.2227], ["Ga", 0.1667, 0.8333, 0.2227], ["Ga", 0.0, 0.0, 0.2227], ["Ga", 0.1667, 0.3333, 0.2227], ["Ga", 0.3333, 0.6667, 0.2227], ["Ga", 0.3333, 0.1667, 0.2227], ["Ga", 0.5, 0.5, 0.2227], ["Ga", 0.6667, 0.8333, 0.2227], ["Ga", 0.5, 0.0, 0.2227], ["Ga", 0.6667, 0.3333, 0.2227], ["Ga", 0.8333, 0.6667, 0.2227], ["Ga", 0.8333, 0.1667, 0.2227], ["N", 0.1667, 0.6667, 0.2364], ["N", 0.3333, 1.0, 0.2364], ["N", 0.1667, 0.1667, 0.2364], ["N", 0.3333, 0.5, 0.2364], ["N", 0.5, 0.8333, 0.2364], ["N", 0.5, 0.3333, 0.2364], ["N", 0.6667, 0.6667, 0.2364], ["N", 0.8333, 1.0, 0.2364], ["N", 0.6667, 0.1667, 0.2364], ["N", 0.8333, 0.5, 0.2364], ["N", 0.0, 0.8333, 0.2364], ["N", 1.0, 0.3333, 0.2364], ["H", 0.3333, 1.0, 0.2583], ["H", 0.1667, 0.1667, 0.2583], ["H", 0.3333, 0.5, 0.2583], ["H", 0.5, 0.8333, 0.2583], ["H", 0.6667, 0.6667, 0.2583], ["H", 0.6667, 0.1667, 0.2583], ["H", 0.8333, 0.5, 0.2583], ["H", 0.0, 0.8333, 0.2583], ["H", 1.0, 0.3333, 0.2583], ["Ga", 0.4765, 0.9822, 0.8984], ["Ga", 0.2378, 0.9831, 0.8708], ["O", 0.7842, 0.6398, 0.7432], ["O", 0.991, 0.5101, 0.8485], ["Dy", 0.7872, 0.9585, 0.8792], ["Ga", 0.2582, 0.7611, 0.7975], ["O", 0.6431, 0.4343, 0.6886], ["O", 0.7526, 0.8182, 0.7001], ["O", 0.4865, 0.6626, 0.9174], ["O", 0.8652, 0.4189, 0.7434], ["O", 0.2125, 0.4193, 0.8402], ["Dy", 0.9008, 0.2785, 0.8479], ["O", 0.8291, 0.1699, 0.7057], ["Dy", 0.8214, 0.4864, 0.9319], ["Dy", 0.1848, 0.6449, 0.87], ["O", 0.5266, 0.1375, 0.7166], ["O", 0.6675, 0.3205, 0.6404], ["O", 0.458, 0.4631, 0.9605], ["Ga", 0.8379, 0.5209, 0.8359], ["O", 0.0954, 0.8057, 0.7273], ["Ga", 0.8049, 0.8168, 0.7369], ["O", 0.1669, 0.4984, 0.9128], ["O", 0.0763, 0.158, 0.7985], ["O", 0.3596, 0.682, 0.9613], ["O", 0.5993, 0.3713, 0.7513], ["Dy", 0.5832, 0.5477, 0.7737], ["O", 0.6369, 0.9707, 0.909], ["Ga", 0.3337, 0.4985, 0.9354], ["Dy", 0.1091, 0.7226, 0.6819], ["Dy", 0.505, 0.2324, 0.8462], ["Dy", 0.1343, 0.3854, 0.7904], ["O", 0.0037, 0.0015, 0.6401], ["O", 0.4144, 0.8365, 0.772], ["O", 0.7936, 0.6255, 0.8594], ["O", 0.4884, 0.5006, 0.6375], ["O", 0.6919, 0.8309, 0.9602], ["O", 0.999, 0.9766, 0.9583], ["Dy", 0.4838, 0.186, 0.6696], ["Ga", 0.4409, 0.2405, 0.7328], ["Dy", 0.5493, 0.8237, 0.8247], ["O", 0.2771, 0.9904, 0.689], ["O", 0.6892, 0.824, 0.7668], ["O", 0.2542, 0.123, 0.8457], ["Dy", 0.3357, 0.9141, 0.7307], ["Ga", 0.17, 0.0042, 0.943], ["Dy", 0.2865, 0.4431, 0.7167], ["O", 0.8059, 0.5386, 0.7974], ["O", 0.6098, 0.774, 0.8628], ["O", 0.4596, 0.4042, 0.853], ["O", 0.7252, 0.3202, 0.837], ["Ga", 0.7562, 0.4778, 0.7216], ["O", 0.4517, 0.5951, 0.745], ["O", 0.874, 0.184, 0.6429], ["O", 0.6477, 0.4649, 0.9089], ["Ga", 0.3398, 0.5159, 0.6498], ["Ga", 0.8034, 0.479, 0.6588], ["O", 0.9668, 0.9573, 0.7519], ["O", 0.3203, 0.8126, 0.9039], ["Dy", 0.1826, 0.6866, 0.9385], ["O", 0.5477, 0.9849, 0.9597], ["O", 0.1707, 0.8533, 0.9606], ["O", 0.3272, 0.6705, 0.6388], ["O", 0.9787, 0.1674, 0.8751], ["Ga", 0.9599, 0.3429, 0.7228], ["Ga", 0.5375, 0.8199, 0.94], ["O", 0.9039, 0.5464, 0.6929], ["Dy", 0.6432, 0.6297, 0.6717], ["Ga", 0.668, 0.0944, 0.7269], ["Ga", 0.3849, 0.458, 0.8243], ["Dy", 0.7115, 0.2958, 0.7858], ["O", 0.1631, 0.3582, 0.9581], ["O", 0.2117, 0.0584, 0.905], ["O", 0.0591, 0.0325, 0.6926], ["O", 0.4986, 0.0076, 0.6455], ["O", 0.66, 0.3113, 0.9604], ["O", 0.0842, 0.4156, 0.6914], ["Ga", 0.8386, 0.8165, 0.9444], ["Ga", 0.1105, 0.9879, 0.7263], ["O", 0.3522, 0.3671, 0.7892], ["Ga", 0.1607, 0.0123, 0.6604], ["O", 0.1018, 0.8092, 0.862], ["O", 0.0021, 0.4993, 0.9609], ["O", 0.4286, 0.5953, 0.6838], ["O", 0.6666, 0.8356, 0.6457], ["Dy", 0.2037, 0.2604, 0.8734], ["O", 0.316, 0.16, 0.6413], ["O", 0.8507, 0.1862, 0.9601], ["O", 0.5498, 0.9049, 0.7186], ["O", 0.4842, 0.195, 0.8019], ["O", 0.8342, 0.663, 0.9604], ["O", 0.5207, 0.6272, 0.8105], ["O", 0.4212, 0.0198, 0.8636], ["O", 0.8045, 0.634, 0.6418], ["Dy", 0.5728, 0.5783, 0.8848], ["O", 0.1302, 0.5906, 0.7817], ["O", 0.3646, 0.306, 0.7077], ["O", 0.3116, 0.149, 0.9622], ["O", 0.0955, 0.3402, 0.7451], ["O", 0.3535, 0.3834, 0.9066], ["O", 0.1674, 0.8605, 0.7896], ["Dy", 0.4703, 0.8241, 0.6713], ["O", 0.8519, 0.8187, 0.9042], ["Ga", 0.0069, 0.3503, 0.9385], ["Dy", 0.8615, 0.0623, 0.7876], ["Dy", 0.865, 0.0116, 0.6723], ["Ga", 0.9396, 0.7306, 0.8837], ["O", 0.1397, 0.8418, 0.6422], ["Dy", 0.9913, 0.668, 0.7675], ["Ga", 0.012, 0.356, 0.6557], ["O", 0.3253, 0.7471, 0.8325], ["O", 0.9129, 0.2824, 0.8016], ["O", 0.0066, 0.6466, 0.9079], ["O", 0.2805, 0.0858, 0.748], ["O", 0.7104, 0.1151, 0.7645], ["O", 0.9769, 0.4932, 0.641], ["Dy", 0.2433, 0.1077, 0.7959], ["Dy", 0.4687, 0.2998, 0.9324], ["O", 0.542, 0.1531, 0.9149], ["Ga", 0.5181, 0.7826, 0.7499], ["Ga", 0.6896, 0.1611, 0.9386], ["O", 0.2907, 0.7438, 0.7008], ["O", 0.8486, 0.3078, 0.915], ["O", 0.1721, 0.365, 0.6393], ["O", 0.7596, 0.0223, 0.8318]]}, "definitions": "The barrier for holes is the channel's valence edge less the insulator's, and that for electrons is the insulator's conduction edge less the channel's. By our own rule, the glass's valence edge passes over one filled level for every 20 anions, which in oxides usually puts it 0.2 to 0.7 eV under the highest, and with nitrogen can put it further. Its conduction edge passes over up to as many empty levels that are spread over fewer than ten atoms.", "run_times": ["r²SCAN and HSE06 on the channel's crystal in our DFT code (4 atoms): 11 s on 16 vCPUs (Intel Xeon).", "melt, quench and vibrations of the glass with PET-MAD, 6 runs (110 atoms): 1,610 to 2,680 s each on 4 vCPUs (AMD EPYC).", "r²SCAN relaxation of the glass in our DFT code, 6 runs (110 atoms): 219 to 532 s each on 16 vCPUs (Intel Xeon).", "levels of the glass in our DFT code, once with HSE06 and twice with dielectric-dependent PBE0, 6 runs (110 atoms): 431 to 652 s each on 16 vCPUs (Intel Xeon).", "melt and quench of the insulator on the channel with PET-MAD, 10 runs (292 atoms): 1,109 to 2,661 s each on 16 vCPUs (AMD EPYC).", "r²SCAN relaxation of the stack in our DFT code, 10 runs (382 atoms): 568 to 972 s each on 16 vCPUs (Intel Xeon)."]}